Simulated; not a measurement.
{"formula": "HoRh3Si2", "space_group": "P6/mmm", "property": "relaxed structure and formation energy", "method": {"name": "r²SCAN", "program": "our DFT code", "known_error": "On compounds of trivalent lanthanides with 4f in the core in our tests, it missed measured volumes by 1.5% and five formation enthalpies by 0.1 eV per atom on average. Its competing phases and elements may have used one too. Put on one zero, their energies agreed within 0.13 meV per atom in nine of ten, but about one magnetic run in fifty ended in another state."}, "notes": ["A learned potential took the relaxation's first steps, and DFT finished it. No distortion of lower symmetry was looked for, except any that an order of spins or orbitals brings, so the crystal may be unstable against one.", "The hull is built from a list of measured and predicted phases of these elements, in the same method. Most of those were relaxed by a learned potential and then loosely by DFT, which in a few left the potential's cell as it was.", "The states at the Fermi level are averaged over about 0.1 eV.", "The formation energy is relative to hcp Ho (taken without spin, though weak 5d moments would lower it by about 20 meV per atom), fcc Rh and diamond Si.", "A real form can lie above another if it is made at high pressure or temperature. DFT can also misrank two forms, as r²SCAN puts rutile above anatase, and hcp Co above bcc.", "Ho is calculated as trivalent, with its 4f electrons held in the core, so their moment and levels are left out. Its PAW file is pslibrary's, regenerated with an added f projector that was set by agreement with VASP.", "Holding 4f in the core leaves false steps in formation energy from one lanthanide to the next. The energy above the hull mostly cancels these steps. A frozen 4f shell overstates the lanthanides' contraction. In our r²SCAN tests against measured cells, insulators' volumes were typically 2% too large with Pr or Nd and 1 to 2% too small with Dy to Tm, against 0.5% too large with Y, La or Lu."], "structure": {"cell": {"a": 5.476, "c": 3.638}, "sites": [["Ho", "1a", 0, 0, 0], ["Rh", "3g", 0.5, 0, 0.5], ["Si", "2c", "1/3", "2/3", 0]], "relaxed_in": "r²SCAN", "before_relaxation": {"source": "a calculated one from the Materials Project", "space_group": "P6/mmm", "cell": {"a": 5.475, "c": 3.648}, "sites": [["Ho", "1a", 0, 0, 0], ["Rh", "3g", 0.5, 0, 0.5], ["Si", "2c", "1/3", "2/3", 0]]}}, "values": {"formation_energy_eV_per_atom": -1.087, "energy_above_hull_meV_per_atom": 54, "band_gap_eV": 0.0, "states_at_fermi_level_per_eV_per_atom": 0.24, "unenhanced_sommerfeld_coefficient_mJ_per_K2_per_mol_of_atoms": 0.57, "density_g_per_cm3": 9.31, "volume_Å3_per_atom": 15.75, "magnetic_order_without_4f_moments": "none", "dimensions_of_bonding": 3, "is_polar": false, "nearest_neighbours_Å": {"Rh–Si": 2.41, "Ho–Si": 3.16}, "neighbours": {"Ho": "6 Si at 3.16 Å, 12 Rh at 3.29 Å and 2 Ho at 3.64 Å", "Rh": "4 Si at 2.41 Å, 4 Rh at 2.74 Å and 4 Ho at 3.29 Å", "Si": "6 Rh at 2.41 Å, 3 Si at 3.16 Å and 3 Ho at 3.16 Å"}, "lowest_mixture_of_other_formulas": [{"formula": "HoRh6Si4", "space_group": "P-6m2", "share_of_atoms": 0.458, "formation_energy_eV_per_atom": -1.054, "structure_is_by_analogy": true}, {"formula": "HoRh2Si", "space_group": "Cmcm", "share_of_atoms": 0.333, "formation_energy_eV_per_atom": -1.113, "structure_is_by_analogy": true}, {"formula": "HoRh2Si2", "space_group": "I4/mmm", "share_of_atoms": 0.208, "formation_energy_eV_per_atom": -1.2, "structure_is_from": "the Materials Project"}], "energy_above_that_mixture_meV_per_atom": 17}, "notes_on_the_results": {"notes": ["The crystal lies 54 meV per atom above another structure of this formula, one built by analogy with a form of ErRh₃Si₂, in space group Imma. That structure has a formation energy of −1.140 eV per atom and 15.6 Å³ per atom, and is listed with 12 atoms in its primitive cell. On its own mesh of k-points, that structure's gap is zero in r²SCAN.", "The relaxed crystal is itself among the listed phases, one from the Materials Project, and the Materials Project or the COD lists a sample in its space group.", "No lower state came from starting with parallel spins."]}, "run_times": {"relaxation_and_ground_state": ["The learned potential PET-OMat, first guess at the structure, which DFT may not use (6 atoms): 8 s on 4 vCPUs (AMD EPYC).", "Our DFT code, r²SCAN single point, 5 runs (6 atoms): from 5 s (175 k-points, spin-polarised) to 10 s (490 k-points, spin-polarised, light settings) on 4 vCPUs, summing to 40 s.", "Our DFT code, r²SCAN relaxation (6 atoms, 490 k-points, 5 steps): 13 s on 4 vCPUs (AMD EPYC).", "Our DFT code, r²SCAN relaxation (6 atoms, 1,134 k-points, 4 steps): 6 s on 16 vCPUs (AMD EPYC).", "Our DFT code, r²SCAN single point with band energies (6 atoms, 539 k-points, bands at 190 k-points): 14 s on 4 vCPUs (AMD EPYC).", "Together these used 6.6 vCPU-minutes."]}}